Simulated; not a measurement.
{"formula": "SrPO3F", "space_group": "P2_1/c", "property": "Seebeck coefficient against doping and temperature", "of": {"carriers": "holes"}, "method": {"name": "Boltzmann equation at a constant relaxation time, on r²SCAN's bands with spin–orbit coupling", "program": "The DFT code and BoltzTraP2 26.3.1"}, "notes": ["BoltzTraP2 interpolated the bands from 137 k-points that symmetry leaves distinct, and misses further points near the edges by about 1 meV.", "Each mass is that of one parabolic band with as many holes and the same conductivity or Seebeck coefficient.", "The values without an axis are for grains of all orientations side by side. In so low a symmetry the axes are the conductivity's principal ones, which are found anew at each doping and temperature.", "While one sign of carrier conducts, the coefficient depends on how the relaxation time changes with energy, and not on its length. The second set of values has scattering in proportion to the density of states, which in doped crystals missed measurements by more, nearly always falling short, and sometimes had the wrong sign.", "Doping only moves the Fermi level in the static crystal's bands, which is crude at 10²¹ per cm³. Phonon drag and polarons are left out, and whether the crystal can be so doped or so heated isn't calculated.", "The remaining notes are on the crystal's structure and ground state.", "The gap in r²SCAN is typically 20 to 30% too narrow, by our tests."], "caution": "Some of these results are doubtful; see the notes after them.", "values": {"net_doping_per_cm3": [1e+18, 1e+19, 1e+20, 1e+21], "seebeck_coefficient_microvolt_per_K": {"300 K": [768, 570, 372, 177], "600 K": [827, 629, 431, 233], "900 K": [857, 658, 460, 261]}, "seebeck_coefficient_with_scattering_by_density_of_states_microvolt_per_K": {"300 K": [728, 530, 332, 140], "600 K": [805, 607, 409, 214], "900 K": [853, 655, 457, 261]}, "seebeck_coefficient_by_axis_microvolt_per_K": {"best conducting": {"300 K": [774, 576, 378, 180], "600 K": [826, 628, 429, 231], "900 K": [856, 657, 459, 260]}, "second": {"300 K": [767, 569, 371, 178], "600 K": [832, 633, 435, 238], "900 K": [860, 662, 464, 265]}, "third": {"300 K": [752, 553, 356, 164], "600 K": [818, 620, 422, 225], "900 K": [850, 652, 453, 255]}}, "conductivity_over_relaxation_time_1e18_per_ohm_m_s": {"300 K": [0.0032, 0.032, 0.32, 3.0], "600 K": [0.0022, 0.022, 0.22, 2.1], "900 K": [0.0017, 0.017, 0.17, 1.6]}, "conductivity_over_relaxation_time_by_axis_1e18_per_ohm_m_s": {"best conducting": {"300 K": [0.0042, 0.042, 0.42, 4.0], "600 K": [0.003, 0.03, 0.29, 2.8], "900 K": [0.0023, 0.023, 0.22, 2.1]}, "second": {"300 K": [0.004, 0.04, 0.39, 3.7], "600 K": [0.0028, 0.028, 0.28, 2.7], "900 K": [0.0022, 0.022, 0.22, 2.1]}, "third": {"300 K": [0.0015, 0.015, 0.14, 1.3], "600 K": [0.00093, 0.0093, 0.092, 0.86], "900 K": [0.00069, 0.0069, 0.069, 0.65]}}, "fermi_level_below_the_valence_band_top_eV": {"300 K": [-0.18, -0.12, -0.06, 0.01], "600 K": [-0.4, -0.28, -0.16, -0.04], "900 K": [-0.65, -0.47, -0.29, -0.1]}, "conductivity_mass_in_electron_masses": {"300 K": [8.8, 8.8, 8.9, 9.4], "600 K": [13, 13, 13, 13], "900 K": [16, 16, 16, 17]}, "seebeck_mass_in_electron_masses": {"300 K": [8.4, 8.4, 8.3, 7.8], "600 K": [6.6, 6.6, 6.6, 6.3], "900 K": [5.6, 5.6, 5.5, 5.4]}, "highest_power_factor_over_relaxation_time_1e10_W_per_m_K2_s": {"300 K": 9.3, "600 K": 11, "900 K": 11}, "doping_at_that_power_factor_per_cm3": {"300 K": 1e+21, "600 K": 1e+21, "900 K": 1e+21}, "seebeck_coefficient_at_that_power_factor_microvolt_per_K": {"300 K": 180, "600 K": 233, "900 K": 261}, "gap_of_these_bands_eV": 6.31}, "structure": {"cell": {"a": 6.707, "b": 7.118, "c": 8.724, "beta": 128.26}, "sites": [["Sr", "4e", 0.1651, 0.1376, 0.271], ["P", "4e", 0.2839, 0.6451, 0.1799], ["O", "4e", 0.1152, 0.6831, 0.6172], ["O", "4e", 0.1985, 0.0136, 0.741], ["O", "4e", 0.3529, 0.5994, 0.0494], ["F", "4e", 0.4419, 0.2042, 0.1224]], "relaxed_in": "r²SCAN", "starting_structure": "a calculated one from the Materials Cloud three-dimensional crystals database, as copied in the data set Massive Atomic Diversity"}, "ground_state": {"method": "r²SCAN", "program": "dft", "energy_above_hull_meV_per_atom": 0, "magnetic_order": "none"}, "notes_on_the_results": {"notes": ["The holes are so heavy that they may hop rather than move in bands, which the calculation assumes.", "The bands have a gap of 6.31 eV, against a gap of 6.32 eV without spin–orbit coupling.", "Within 0.3 eV of their top, the valence bands have maxima at the zone-boundary point k = (0.5, 0, 0) (one valley), at the zone-boundary point k = (0, 0.5, 0) (one valley, 0.07 eV lower) and at the zone-boundary point k = (0, 0.5, 0.5) (one valley, shared by 2 bands, 0.14 eV lower). Here k is in the reciprocal axes of the conventional cell. Valleys with a barrier of under 15 meV between them count as one.", "The highest power factor is sought among the dopings of 10¹⁷ to 10²¹ per cm³ that give the coefficient the carriers' own sign, and leave the Fermi level within 0.5 eV of the gap. At 600 and 900 K it is still rising at one of those limits."], "on_the_method": {"known_error": "In our only tests with gaps over 1 eV in r²SCAN, on three oxides and TiCoSb, whose gaps reach 2.2 eV, it fell short of all 14 measured coefficients, typically by a third."}}, "run_times": {"this_property": ["r²SCAN+SOC single point with band energies, 3 runs (24 atoms, 36 k-points): from 32 s (bands at 42 k-points) to 57 s (bands at 91 k-points) on 16 vCPUs (AMD EPYC), summing to 2.1 min.", "BoltzTraP2, band interpolation and Boltzmann transport (24 atoms, 13 bands, 137 irreducible k-points): 4 s on 4 vCPUs (AMD EPYC).", "BoltzTraP2, band interpolation and search for valleys (24 atoms, 13 bands, 137 irreducible k-points): 3 s on 4 vCPUs (AMD EPYC).", "Together these used 34 vCPU-minutes."]}}